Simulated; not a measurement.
{"formula": "Zr3O", "space_group": "R32", "property": "vacancy", "of": {"defect": "O vacancy", "site": ["O", "6c", 0, 0, 0.2085], "charge": 0}, "method": {"name": "r²SCAN supercell, relaxed in a fixed cell", "program": "dft", "known_error": "In 25 pure metals the vacancy's energy was 0.3 eV from the measured one on average and up to 1.1 eV off, and O's in twelve oxides 0.8 eV and up to 1.9; no alloy or metallic compound was checked, and of magnetic compounds only two oxides, whose O vacancies were 0.3 and 0.9 eV too high."}, "notes": ["It is in a supercell of 48 atoms that repeats every 9.8 Å.", "In the compound the chemical potential of O is at most its element's, and wherever it is lower, the vacancy costs less by as much.", "An element's sites are numbered in the order in which the structure lists them."], "values": {"formation_energy_with_its_atom_put_in_its_element_eV": 6.09, "the_same_with_no_atom_moved_eV": 6.15, "element_as": "O₂ molecules", "change_of_net_moment_muB": 0.0}, "structure": {"cell": {"a": 5.653, "c": 31.166}, "sites": [["Zr", "9d", 0.3401, 0, 0], ["Zr", "9e", 0.3425, 0, 0.5], ["Zr", "18f", 0.0011, 0.6593, 0.0836], ["O", "6c", 0, 0, 0.2085], ["O", "6c", 0, 0, 0.3748]], "relaxed_in": "r²SCAN", "starting_structure": "a calculated one from the Materials Project"}, "ground_state": {"method": "r²SCAN", "program": "dft", "energy_above_hull_meV_per_atom": 0, "magnetic_order": "none"}, "notes_on_the_results": {"notes": ["Of the sites that DFT relaxed, the cheapest is O1.", "Relaxing moves the nearest atoms: 6 Zr by 0.02 Å outwards on average.", "A learned potential (PET-OMat) gave DFT its first guesses, and found no other low minimum by pushing the atoms around this vacancy. Also relaxed: O2, 0.13 eV higher (its largest move is Zr's 0.05 Å)."]}, "run_times": {"this_property": ["The learned potential PET-OMat, relaxations of a supercell with a vacancy (47 atoms, 2 defect positions): 33 s on 16 vCPUs (AMD EPYC).", "r²SCAN relaxation in a fixed cell, 3 runs (3×3×3 k-mesh): from 56 s (48 atoms, 4 steps) to 65 s (47 atoms, 5 steps) on 16 vCPUs (AMD EPYC), summing to 3.1 min.", "r²SCAN single point, 9 runs: from 33 s (47 atoms, 3×3×3 k-mesh) to 4.5 min (47 atoms, 180 k-points) on 16 vCPUs (AMD EPYC), summing to 18 min.", "r²SCAN single point (16 atoms, 81 k-points): 26 s on 4 vCPUs (AMD EPYC).", "Together these used 5.7 vCPU-hours.", "Its runs, timed or not, include those on the perfect crystal, but not any shared ones behind its element's energy."]}}